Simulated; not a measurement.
{"series": "Ions by the loss of Me-amd from AlMeₙ(Me-amd), in the gas", "what_changes": "the number of Me ligands, n", "about": "These values are gathered from the members' own records, and the series may have further members that aren't given here. A pair of members is compared in the methods that have both. The methods disagree on it if two put it in opposite orders, each by more than any stated margin, and it's otherwise too close to tell if one is within that margin. Signs are counted likewise. A percentage is null where the mean size is within the margin. Agreement between methods doesn't show that they're right.", "quantities": [{"quantity": "the threshold at 0 K of dissociative attachment, with the electron on what is lost, in eV", "methods_and_checks": ["A threshold is the least energy that an electron has to bring for the parts at rest, with no barrier or resonance calculated, and a negative one means that the step gives out energy. Single points in PySCF, in a triple-zeta basis with diffuse functions (quadruple zeta for CCSD(T)), on ωB97X-D3(BJ) structures, with a shared spin–orbit shift and, unless the value is vertical, zero-point energy. A member may never have been made. Each ion has the lowest form that any start reached. Other isomers weren't searched for, and may lie lower. Thresholds of attachment aren't checked against measurements."], "members": [{"member": "e⁻ + Al(Me-amd) → Al + Me-amd⁻", "ωB97M-V": 2.72, "PBE0-D3(BJ)": 2.66, "r²SCAN-D4": 2.6, "B2GP-PLYP-D3(BJ)": 2.68, "CCSD(T)": 2.66}, {"member": "e⁻ + AlMe(Me-amd) → AlMe + Me-amd⁻", "ωB97M-V": 1.51, "PBE0-D3(BJ)": 1.86, "r²SCAN-D4": 1.96, "B2GP-PLYP-D3(BJ)": 1.73, "CCSD(T)": 1.62}, {"member": "e⁻ + AlMe2(Me-amd) → AlMe2 + Me-amd⁻", "ωB97M-V": 3.52, "PBE0-D3(BJ)": 3.38, "r²SCAN-D4": 3.31, "B2GP-PLYP-D3(BJ)": 3.47, "CCSD(T)": 3.45}], "agreement": {"margin": 0.05, "all methods": {"on_each_member's_sign": {"agree": 3, "disagree": 0}, "on_each_pair's_order": {"agree": 3, "disagree": 0}}, "PBE0-D3(BJ) against ωB97M-V": {"on_each_member's_sign": {"agree": 3, "disagree": 0}, "on_each_pair's_order": {"agree": 3, "disagree": 0}, "mean_difference": 0.05, "mean_absolute_difference_as_percent_of_the_mean_size": 7.1, "mean_absolute_difference_in_changes_between_members_as_percent_of_their_mean_size": 24.4}, "r²SCAN-D4 against ωB97M-V": {"on_each_member's_sign": {"agree": 3, "disagree": 0}, "on_each_pair's_order": {"agree": 3, "disagree": 0}, "mean_difference": 0.04, "mean_absolute_difference_as_percent_of_the_mean_size": 10.1, "mean_absolute_difference_in_changes_between_members_as_percent_of_their_mean_size": 32.8}, "B2GP-PLYP-D3(BJ) against ωB97M-V": {"on_each_member's_sign": {"agree": 3, "disagree": 0}, "on_each_pair's_order": {"agree": 3, "disagree": 0}, "mean_difference": 0.0433, "mean_absolute_difference_as_percent_of_the_mean_size": 4.0, "mean_absolute_difference_in_changes_between_members_as_percent_of_their_mean_size": 13.4}, "CCSD(T) against ωB97M-V": {"on_each_member's_sign": {"agree": 3, "disagree": 0}, "on_each_pair's_order": {"agree": 3, "disagree": 0}, "mean_difference": -0.00667, "mean_absolute_difference_as_percent_of_the_mean_size": 3.1, "mean_absolute_difference_in_changes_between_members_as_percent_of_their_mean_size": 9.0}}}, {"quantity": "the threshold at 0 K of dissociative ionisation, in eV", "methods_and_checks": ["A threshold is the least energy that an electron has to bring for the parts at rest, with no barrier or resonance calculated, and a negative one means that the step gives out energy. Single points in PySCF, in a triple-zeta basis with diffuse functions (quadruple zeta for CCSD(T)), on ωB97X-D3(BJ) structures, with a shared spin–orbit shift and, unless the value is vertical, zero-point energy. A member may never have been made. Each ion has the lowest form that any start reached. Other isomers weren't searched for, and may lie lower. The check that follows covers only the members that are marked as within it. On 16 measured thresholds of dissociative ionisation (of halomethanes, three hydrides and three carbonyls), ωB97M-V is off by a mean of 0.25 eV (2.1%), which passes the limit of 3% that was set beforehand, as do its trends."], "members": [{"member": "e⁻ + Al(Me-amd) → Al⁺ + Me-amd + 2 e⁻", "ωB97M-V": 10.07, "PBE0-D3(BJ)": 10.32, "r²SCAN-D4": 10.33, "B2GP-PLYP-D3(BJ)": 10.33, "CCSD(T)": 10.38}, {"member": "e⁻ + AlMe(Me-amd) → AlMe⁺ + Me-amd + 2 e⁻", "ωB97M-V": 10.93, "PBE0-D3(BJ)": 11.07, "r²SCAN-D4": 11.09, "B2GP-PLYP-D3(BJ)": 11.18, "CCSD(T)": 11.23}, {"member": "e⁻ + AlMe2(Me-amd) → AlMe2⁺ + Me-amd + 2 e⁻", "ωB97M-V": 11.2, "PBE0-D3(BJ)": 11.15, "r²SCAN-D4": 11.14, "B2GP-PLYP-D3(BJ)": 11.35, "CCSD(T)": 11.37}], "agreement": {"margin": 0.05, "all methods": {"on_each_member's_sign": {"agree": 3, "disagree": 0}, "on_each_pair's_order": {"agree": 2, "disagree": 0, "too_close_to_tell": 1}}, "PBE0-D3(BJ) against ωB97M-V": {"on_each_member's_sign": {"agree": 3, "disagree": 0}, "on_each_pair's_order": {"agree": 3, "disagree": 0}, "mean_difference": 0.113, "mean_absolute_difference_as_percent_of_the_mean_size": 1.4, "mean_absolute_difference_in_changes_between_members_as_percent_of_their_mean_size": 26.5}, "r²SCAN-D4 against ωB97M-V": {"on_each_member's_sign": {"agree": 3, "disagree": 0}, "on_each_pair's_order": {"agree": 2, "disagree": 0, "too_close_to_tell": 1}, "mean_difference": 0.12, "mean_absolute_difference_as_percent_of_the_mean_size": 1.5, "mean_absolute_difference_in_changes_between_members_as_percent_of_their_mean_size": 28.3}, "B2GP-PLYP-D3(BJ) against ωB97M-V": {"on_each_member's_sign": {"agree": 3, "disagree": 0}, "on_each_pair's_order": {"agree": 3, "disagree": 0}, "mean_difference": 0.22, "mean_absolute_difference_as_percent_of_the_mean_size": 2.0, "mean_absolute_difference_in_changes_between_members_as_percent_of_their_mean_size": 9.7}, "CCSD(T) against ωB97M-V": {"on_each_member's_sign": {"agree": 3, "disagree": 0}, "on_each_pair's_order": {"agree": 3, "disagree": 0}, "mean_difference": 0.26, "mean_absolute_difference_as_percent_of_the_mean_size": 2.4, "mean_absolute_difference_in_changes_between_members_as_percent_of_their_mean_size": 12.4}}}, {"quantity": "the threshold at 0 K of dissociative attachment, with the electron on what remains, in eV", "methods_and_checks": ["A threshold is the least energy that an electron has to bring for the parts at rest, with no barrier or resonance calculated, and a negative one means that the step gives out energy. Single points in PySCF, in a triple-zeta basis with diffuse functions (quadruple zeta for CCSD(T)), on ωB97X-D3(BJ) structures, with a shared spin–orbit shift and, unless the value is vertical, zero-point energy. A member may never have been made. Each ion has the lowest form that any start reached. Other isomers weren't searched for, and may lie lower. Thresholds of attachment aren't checked against measurements."], "members": [{"member": "e⁻ + Al(Me-amd) → Al⁻ + Me-amd", "ωB97M-V": 4.09, "PBE0-D3(BJ)": 3.73, "r²SCAN-D4": 3.59, "B2GP-PLYP-D3(BJ)": 4.15, "CCSD(T)": 3.98}, {"member": "e⁻ + AlMe2(Me-amd) → AlMe2⁻ + Me-amd", "ωB97M-V": 4.28, "PBE0-D3(BJ)": 4.18, "r²SCAN-D4": 4.16, "B2GP-PLYP-D3(BJ)": 4.44, "CCSD(T)": 4.22}], "agreement": {"margin": 0.05, "all methods": {"on_each_member's_sign": {"agree": 2, "disagree": 0}, "on_each_pair's_order": {"agree": 1, "disagree": 0}}, "PBE0-D3(BJ) against ωB97M-V": {"on_each_member's_sign": {"agree": 2, "disagree": 0}, "on_each_pair's_order": {"agree": 1, "disagree": 0}, "mean_difference": -0.23, "mean_absolute_difference_as_percent_of_the_mean_size": 5.5, "mean_absolute_difference_in_changes_between_members_as_percent_of_their_mean_size": 136.8}, "r²SCAN-D4 against ωB97M-V": {"on_each_member's_sign": {"agree": 2, "disagree": 0}, "on_each_pair's_order": {"agree": 1, "disagree": 0}, "mean_difference": -0.31, "mean_absolute_difference_as_percent_of_the_mean_size": 7.4, "mean_absolute_difference_in_changes_between_members_as_percent_of_their_mean_size": 200.0}, "B2GP-PLYP-D3(BJ) against ωB97M-V": {"on_each_member's_sign": {"agree": 2, "disagree": 0}, "on_each_pair's_order": {"agree": 1, "disagree": 0}, "mean_difference": 0.11, "mean_absolute_difference_as_percent_of_the_mean_size": 2.6, "mean_absolute_difference_in_changes_between_members_as_percent_of_their_mean_size": 52.6}, "CCSD(T) against ωB97M-V": {"on_each_member's_sign": {"agree": 2, "disagree": 0}, "on_each_pair's_order": {"agree": 1, "disagree": 0}, "mean_difference": -0.085, "mean_absolute_difference_as_percent_of_the_mean_size": 2.0, "mean_absolute_difference_in_changes_between_members_as_percent_of_their_mean_size": 26.3}}}]}